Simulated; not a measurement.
{"property": "formation energy and charge levels of a defect in a 2D semiconductor or insulator", "host": "monolayer SnSe₂ (1T)", "formula": "SnSe2", "defect": "Sb on a site of Sn beside an adatom of H", "symbol": "Sb_Sn–H_ad", "series": ["Atoms on a site of Sn, beside an adatom of H, in monolayer SnSe₂, with what is put in changing", "Monolayers with Sb on the site of a cation beside H as an adatom, with the host changing"], "method": "Plane-wave PAW DFT in our DFT code, on a free-standing monolayer that repeats only in its plane, with no symmetry and no vibrations. r²SCAN+rVV10 made 104 rough relaxations in a cell of 36 sites at one k-point, from different sites, remade bonds, random moves and net spins, and from the lowest neutral shapes among 120 relaxations in a learned potential. The search had no starts from the learned potential PET-MAD. In 3,051 other cases its starts gave a neutral form over 0.1 eV (4% of a typical gap) below the other first starts' in 1.0%, and such a form of another defect in 2.4%. That test covered only neutral states. r²SCAN+rVV10 relaxed the lowest few at each charge in the main cell of 108 sites at Γ, and HSE06, which has no dispersion here, relaxed the lowest few of those, and each charge's shape at the next. r²SCAN+rVV10 also tried HSE06's lowest. rev-vdW-DF2 relaxed only r²SCAN+rVV10's lowest, or failing that HSE06's. Each of these three functionals has its own lattice, which is held. Forces were brought under 0.025 eV/Å. The charges from −2 to +2 were tried. The screened hybrid is a single point on HSE06's structure. It is r²SCAN with a share of exact exchange that follows the sheet's calculated screening, from 10% at short range to 100% at long range. Spin–orbit coupling is only in the values that name it, which are single points with any moment along the normal. Each listed charge's lowest state in the main cell was tested by our DFT code's search for lower electronic states. A charged cell is corrected to a lone defect by our own form of the dielectric-slab correction (after Komsa and others, Phys. Rev. X 4, 031044), with r²SCAN+rVV10's static polarisabilities and the far atoms' potentials.", "lab_check_and_known_error": "This kind missed its lab check for levels, sites and ionisation energies, and passed it for the type of doping. The levels were measured by tunnelling in Mo and W dichalcogenides on substrates, while these sheets are free, and are themselves uncertain by 0.1 to 0.35 eV. With spin–orbit shifts added, HSE06's one-electron levels missed 21 measured depths by 0.30 eV on average (14% of the gap, against a mark of 10%), mostly by being shallower, and ordered 87% of clearly different pairs rightly. Its charge transition levels missed 12 by 0.29 eV (15%), the screened hybrid's by 0.27 (14%), and both ordered only 55% rightly. HSE06 had the measured type of doping in 24 of 26 cases, and the site, shape or spin in 10 of 14, some of them measured on thicker crystals, and two hosts' ionisation energies missed by 3% on average. Before doubtful measurements were set aside those were 25 of 29, 10 of 15 and, for three hosts, 6%. No formation energy was checked against a measurement. In r²SCAN+rVV10, and mostly in Mo and W dichalcogenides, a cell about twice as large moved formation energies and levels by 0.02 eV on average (under 1% of the mean energy or gap), though a shallow carrier's can move by 0.2. In that functional VASP repeated 49 formation energies to 0.02 eV on average (0.7% of their mean size), and 99 levels to under 0.01 eV (0.3% of the gap). In 59 cases from across this kind, a search with three times the starts found an HSE06 state that was over 0.1 eV lower (4% of a typical gap) at 10 of 195 charges, by up to 0.85 eV, though at none in a Mo or W dichalcogenide.", "definitions": "A defect counts as named while its guests stay near their sites and no other atom leaves its own by most of a bond. Other defects of the same atoms, such as swaps, weren't searched in full. Charge transition levels are thermodynamic, between the lowest shapes and spins found at each charge, and include the weakly screened energy of charging a sheet in vacuum. Of the band gaps, only the screened hybrid's and G₀W₀'s have that energy too, so a level just beyond another method's edge (a negative depth) can be inside a free sheet's gap. The screened hybrid's depths can be a few tenths of an eV too large, as its gap is mostly wider than G₀W₀'s and lacks spin–orbit coupling. A substrate or a dielectric would narrow the gap, and make donors and acceptors shallower. A carrier spreads over the cell if its mean weight on the outer half of the atoms is over 60% of that on all. A charge that is only such a carrier isn't counted, and a method that doesn't hold a charge has no value for its levels. A defect that is positive at mid-gap acts as a donor, and one that is negative as an acceptor, while a neutral one may still be a deep trap. There two charges are given where a level lies within 0.1 eV, and a neutral defect's spread carrier counts as given up. The screening length is 2π times the in-plane polarisability. One-electron levels are Kohn–Sham eigenvalues above that method's valence band, aligned by the far atoms with no charge correction. They're among the ten bands on either side of the last filled one, less those that spread over the cell. Without spin or spin–orbit coupling each holds two electrons. HSE06's solid reservoirs have r²SCAN+rVV10's cells, which are scaled to its own minimum unless they hold layers, chains or molecules. In a limit that is rich in one of the host's elements, the monolayer sets the other's, and no further compound is considered. A method in which the monolayer is unstable against its elements has no such limits. Heights count from the bent sheet, and nearest atoms are in Å from the defect's middle, with z along the normal. Moments are Hirshfeld's. A small v is a vacancy.", "notes": ["At the charge -1, r²SCAN+rVV10 didn't hold a further electron at the defect.", "At the charge -2, r²SCAN+rVV10 didn't hold a further electron at the defect.", "In the screened hybrid the charge +2 is stable over less than 0.15 eV, which is within the method's error."], "host_values": {"lattice_constants_Å": {"HSE06": [3.823], "r²SCAN+rVV10": [3.815], "rev-vdW-DF2": [3.848]}, "bonds_in_HSE06_Å": {"Sn–Se": [2.7]}, "band_gap_eV": {"HSE06": 1.52, "screened hybrid": 2.36, "r²SCAN+rVV10": 1.1, "rev-vdW-DF2": 0.71, "r²SCAN+rVV10 with spin–orbit coupling": 1.08, "G₀W₀ from r²SCAN, on HSE06's structure": 2.19}, "valence_band_from_the_vacuum_eV": {"HSE06": -6.58, "screened hybrid": -7.05, "r²SCAN+rVV10": -6.34, "rev-vdW-DF2": -6.17, "r²SCAN+rVV10 with spin–orbit coupling": -6.29}, "static_screening_length_in_r²SCAN+rVV10_Å": 57.8, "carriers_trapped_by_the_perfect_sheet": {"about": "In the same cells and methods, the sheet with no defect was searched for a pair of holes or of electrons that traps itself, from joined atoms and broken bonds, and in HSE06 for a single carrier, from a few distortions. A positive depth means that they are lower trapped than in the band, and a negative one that the state is metastable. No barrier to trapping was calculated, and none of this was checked against a measurement.", "states": [{"carriers": "two holes", "structure_in_HSE06": "Of the host's atoms, these have drawn together: Se–Se from 3.82 to 2.39 Å. Of the host's atoms, these have drawn apart: Se–Sn from 2.70 to 3.85 Å (×2). The sheet bends by 0.2 Å across the cell.", "transition": "(+2/0)", "above_the_valence_band_eV": {"HSE06": -0.08, "screened hybrid": 0.24, "r²SCAN+rVV10": -0.44}}]}, "formation_energy_eV_per_formula_unit": {"HSE06": -1.22, "r²SCAN+rVV10": -1.11, "rev-vdW-DF2": -0.81}}, "formation_energy_when_neutral_eV": {"from solid Sb (R-3m), H₂ gas and α-Sn": {"HSE06": 0.92, "r²SCAN+rVV10": 1.0, "rev-vdW-DF2": 0.72}, "on the two limits": "They are lower bounds, since a guest's own compounds with the host's elements may form first, which can raise them by several eV.", "Sn-rich, with Sb from solid Sb (R-3m) and H from H₂ gas": {"HSE06": 0.92, "r²SCAN+rVV10": 1.0, "rev-vdW-DF2": 0.72}, "Se-rich, with Sb from solid Sb (R-3m) and H from H₂ gas": {"HSE06": -0.29, "r²SCAN+rVV10": -0.11, "rev-vdW-DF2": -0.09}}, "energy_to_part_it_into_its_two_neutral_defects_eV": {"HSE06": 0.78, "r²SCAN+rVV10": 0.62, "rev-vdW-DF2": 0.44}, "charge_with_the_Fermi_level_at_mid_gap": {"HSE06": "0", "screened hybrid": "0", "r²SCAN+rVV10": "0", "rev-vdW-DF2": "0"}, "charges_stable_within_the_gap": {"HSE06": [1, 0], "screened hybrid": [2, 1, 0]}, "charge_transition_levels": [{"transition": "(+2/+1)", "from_the_vacuum_eV": {"HSE06": -6.58, "screened hybrid": -6.69, "r²SCAN+rVV10": -6.65, "rev-vdW-DF2": -6.7, "r²SCAN+rVV10 with spin–orbit coupling": -6.64}, "above_the_valence_band_eV": {"HSE06": 0.0, "screened hybrid": 0.36, "r²SCAN+rVV10": -0.32, "rev-vdW-DF2": -0.52, "r²SCAN+rVV10 with spin–orbit coupling": -0.35}, "below_the_conduction_band_eV": {"HSE06": 1.53, "screened hybrid": 2.0, "r²SCAN+rVV10": 1.42, "rev-vdW-DF2": 1.24, "r²SCAN+rVV10 with spin–orbit coupling": 1.42}, "notes_on_the_results": {"caution": ["In HSE06 and the screened hybrid the perfect sheet's own level for trapped holes is deeper than this one or within 0.2 eV of it, so in this step the defect holds them little better, if at all."]}}, {"transition": "(+1/0)", "from_the_vacuum_eV": {"HSE06": -6.17, "screened hybrid": -6.2, "r²SCAN+rVV10": -6.17, "rev-vdW-DF2": -6.26, "r²SCAN+rVV10 with spin–orbit coupling": -6.15}, "above_the_valence_band_eV": {"HSE06": 0.41, "screened hybrid": 0.85, "r²SCAN+rVV10": 0.17, "rev-vdW-DF2": -0.08, "r²SCAN+rVV10 with spin–orbit coupling": 0.14}, "below_the_conduction_band_eV": {"HSE06": 1.12, "screened hybrid": 1.51, "r²SCAN+rVV10": 0.93, "rev-vdW-DF2": 0.8, "r²SCAN+rVV10 with spin–orbit coupling": 0.93}}], "agreement_of_the_methods": "HSE06, r²SCAN+rVV10 and rev-vdW-DF2 agree on the sign of the formation energy from the elements, and span 0.28 eV, or 28% of the largest. HSE06, screened hybrid, r²SCAN+rVV10 and rev-vdW-DF2 agree on its charge at mid-gap. From the vacuum, the 4 functionals' (+2/+1) levels span 0.12 eV, or 8% of HSE06's gap. From the vacuum, the 4 functionals' (+1/0) levels span 0.09 eV, or 6% of HSE06's gap.", "states": [{"charge": 2, "method": "HSE06", "net_spin_μB": 0, "structure": "One Sb lies on a site of Sn, with 6 Se at 2.65 (×2), 2.68 (×3) and 2.70 Å. One H lies 0.40 Å beyond the sheet's outer plane of atoms, leaning from its nearest atom, with 1 Se at 1.47 Å. Of the host's atoms, these have drawn apart: Se–Sn from 2.70 to 3.77 Å. The sheet bends by 0.2 Å across the cell. The Sb and the H are 4.35 Å apart.", "Bader_charges_e": ["Sb +1.33", "H -0.08"], "one_electron_levels_in_the_gap_eV": {"HSE06": ["1.12: empty, 73% on Se, 15% on Sn, 12% on Sb"], "r²SCAN+rVV10 with spin–orbit coupling": ["0.63 (×2): empty"]}, "charge_correction_eV": 2.21, "nearest_atoms": ["Sb 1.85 -0.58 0.03", "H -1.85 0.58 2.00", "Se -1.96 2.05 2.03", "Se 3.70 0.52 -1.52", "Se 3.70 -1.68 1.57", "Se 1.85 -2.71 -1.59", "Se -0.13 -1.66 1.44", "Se 1.86 1.55 1.66", "Se -0.07 0.61 -1.45", "Sn -2.00 -0.86 -0.37", "Se -3.76 -1.68 1.44", "Sn -0.03 2.83 0.23", "Sn -3.94 2.80 0.14", "Sn 5.71 -0.58 0.02", "Sn 3.79 -3.93 -0.02", "Sn 3.79 2.78 0.06", "Sn -0.04 -3.99 -0.13", "Se -3.84 0.62 -1.51", "Se -5.79 1.60 1.61"], "next_states_found": [{"higher_by_eV": {"HSE06": 0.03}, "net_spin_μB": 0, "structure": "One Sb lies 0.07 Å along the normal and 0.09 Å sideways from a site of Sn, with 6 Se at 2.64 (×3), 2.65, 2.69 and 2.77 Å. One H lies 1.10 Å beyond the sheet's outer plane of atoms, leaning from its nearest atom, with 1 Se at 1.47 Å. Of the host's atoms, these have drawn apart: Se–Sn from 2.70 to 3.41 Å. The sheet bends by 0.2 Å across the cell. The Sb and the H are 3.19 Å apart."}, {"higher_by_eV": {"HSE06": 0.11}, "net_spin_μB": 0, "structure": "One Sb lies 0.36 Å along the normal and 0.31 Å sideways from a site of Sn, with 5 Se at 2.51, 2.61 (×2) and 2.65 (×2) Å. From it, that site's other neighbours are 1 Se at 3.45 Å. One H lies 1.12 Å beyond the sheet's outer plane of atoms, leaning from its nearest atom, with 1 Se at 1.47 Å. The sheet bends by 0.2 Å across the cell. The Sb and the H are 4.92 Å apart."}]}, {"charge": 1, "method": "HSE06", "net_spin_μB": 1, "structure": "One Sb lies 0.18 Å along the normal and 0.19 Å sideways from a site of Sn, with 5 Se at 2.55, 2.73 (×2) and 2.75 (×2) Å. From it, that site's other neighbours are 1 Se at 3.22 Å. One H lies 0.97 Å beyond the sheet's outer plane of atoms, leaning from its nearest atom, with 1 Se at 1.47 Å. The Sb and the H are 4.69 Å apart.", "largest_moments_μB": ["Se 0.17", "Se 0.17", "Se 0.16", "Se 0.16", "Sb 0.15"], "Bader_charges_e": ["Sb +1.13", "H -0.03"], "one_electron_levels_in_the_gap_eV": {"HSE06": ["0.29: up, filled, 77% on Se, 16% on Sb, 7% on Sn", "1.01: down, empty, 74% on Se, 14% on Sb, 11% on Sn"], "r²SCAN+rVV10 with spin–orbit coupling": ["0.18: filled", "0.56: empty"]}, "charge_correction_eV": 0.57, "nearest_atoms": ["Sb 1.65 0.95 -0.14", "H -1.65 -0.95 2.60", "Se -0.56 -0.32 1.83", "Se 3.43 1.98 -1.64", "Se 1.43 -1.40 -1.50", "Se -0.50 1.94 -1.50", "Se 1.52 3.10 1.56", "Se 3.45 -0.23 1.57", "Se -4.31 -0.25 1.63", "Se -2.37 -3.61 1.63", "Sn -2.42 0.87 0.10", "Sn -0.46 -2.53 0.10", "Sn 3.42 4.25 0.01", "Sn 5.39 0.84 0.01", "Sn -0.44 4.19 0.04", "Sn 3.41 -2.48 0.04", "Sn -4.28 -2.48 0.07", "Se -2.32 -1.34 -1.43"], "next_states_found": [{"higher_by_eV": {"HSE06": 0.02}, "net_spin_μB": 1, "structure": "One Sb lies 0.06 Å along the normal and 0.07 Å sideways from a site of Sn, with 6 Se at 2.68, 2.73 (×3), 2.79 and 2.93 Å. One H lies 1.02 Å beyond the sheet's outer plane of atoms, leaning from its nearest atom, with 1 Se at 1.47 Å. Of the host's atoms, these have drawn apart: Se–Sn from 2.70 to 3.43 Å. The sheet bends by 0.2 Å across the cell. The Sb and the H are 3.17 Å apart."}, {"higher_by_eV": {"HSE06": 0.07}, "net_spin_μB": 1, "structure": "One Sb lies on a site of Sn, with 6 Se at 2.73 (×2), 2.76 (×3) and 2.81 Å. One H lies 0.38 Å beyond the sheet's outer plane of atoms, leaning from its nearest atom, with 1 Se at 1.47 Å. Of the host's atoms, these have drawn apart: Se–Sn from 2.70 to 3.77 Å. The sheet bends by 0.2 Å across the cell. The Sb and the H are 4.41 Å apart."}]}, {"charge": 0, "method": "HSE06", "net_spin_μB": 0, "structure": "One Sb lies 0.10 Å sideways from a site of Sn, with 6 Se at 2.59, 2.83 (×3), 2.84 and 3.10 Å. One H lies 0.84 Å beyond the sheet's outer plane of atoms, leaning from its nearest atom, with 1 Se at 1.48 Å. The Sb and the H are 4.56 Å apart.", "Bader_charges_e": ["Sb +1.08", "H -0.04"], "one_electron_levels_in_the_gap_eV": {"HSE06": ["0.38: filled, 78% on Se, 14% on Sb, 8% on Sn"], "r²SCAN+rVV10 with spin–orbit coupling": ["0.30 (×2): filled"]}, "nearest_atoms": ["Sb 1.68 0.97 0.06", "H -1.68 -0.97 2.46", "Se -0.51 -0.29 1.85", "Se 3.48 2.01 -1.48", "Se 1.58 -1.39 -1.50", "Se -0.41 2.07 -1.49", "Se -2.25 -3.54 1.58", "Se -4.20 -0.18 1.58", "Se 3.66 -0.24 1.68", "Se 1.62 3.30 1.69", "Sn -2.28 0.96 0.06", "Sn -0.31 -2.45 0.05", "Sn -4.16 -2.40 0.01", "Sn 5.46 0.89 0.10", "Sn 3.50 4.29 0.10", "Sn -0.31 4.25 0.09", "Sn 3.52 -2.39 0.07", "Se -2.21 -1.27 -1.47"], "next_states_found": [{"higher_by_eV": {"HSE06": 0.12}, "net_spin_μB": 0, "structure": "One Sb lies 0.09 Å along the normal and 0.08 Å sideways from a site of Sn, with 5 Se at 2.60, 2.80 (×2) and 2.88 (×2) Å. From it, that site's other neighbours are 1 Se at 3.43 Å. One H lies 2.14 Å along the normal and 1.26 Å sideways from a site of Sn, with 1 Se at 1.47 Å. The Sb and the H are 2.61 Å apart."}]}], "lowest_neutral_shapes_of_the_search": [{"method": "r²SCAN+rVV10, roughly, in the small cell", "above_the_lowest_eV": 0.0, "net_spin_μB": 0, "structure": "One Sb lies 0.05 Å along the normal and 0.07 Å sideways from a site of Sn, with 6 Se at 2.60, 2.83 (×3), 2.84 and 3.07 Å. One H lies 0.85 Å beyond the sheet's outer plane of atoms, leaning from its nearest atom, with 1 Se at 1.48 Å. The Sb and the H are 4.53 Å apart."}, {"method": "r²SCAN+rVV10, roughly, in the small cell", "above_the_lowest_eV": 0.12, "net_spin_μB": 0, "structure": "One Sb lies 0.12 Å along the normal and 0.05 Å sideways from a site of Sn, with 5 Se at 2.63, 2.80 (×2), 2.86 and 2.89 Å. From it, that site's other neighbours are 1 Se at 3.34 Å. One H lies 2.21 Å along the normal and 1.25 Å sideways from a site of Sn, with 1 Se at 1.48 Å. The Sb and the H are 2.67 Å apart."}, {"method": "r²SCAN+rVV10, roughly, in the small cell", "above_the_lowest_eV": 0.12, "net_spin_μB": 0, "structure": "One Sb lies 0.12 Å along the normal and 0.06 Å sideways from a site of Sn, with 5 Se at 2.62, 2.81 (×2) and 2.88 (×2) Å. From it, that site's other neighbours are 1 Se at 3.38 Å. One H lies 2.20 Å along the normal and 1.20 Å sideways from a site of Sn, with 1 Se at 1.48 Å. The Sb and the H are 2.65 Å apart."}, {"method": "r²SCAN+rVV10, roughly, in the small cell", "above_the_lowest_eV": 0.12, "net_spin_μB": 0, "structure": "One Sb lies 0.07 Å along the normal and 0.05 Å sideways from a site of Sn, with 5 Se at 2.65, 2.81 (×2), 2.85 and 2.89 Å. From it, that site's other neighbours are 1 Se at 3.25 Å. One H lies 2.24 Å along the normal and 1.39 Å sideways from a site of Sn, with 1 Se at 1.48 Å. The Sb and the H are 2.74 Å apart."}], "run_times": ["r²SCAN+rVV10 single point in our DFT code (36 atoms): 18 s on 4 vCPUs (AMD EPYC).", "r²SCAN+rVV10 rough relaxations of the search, up to eight in turn, in our DFT code, 17 runs (37 atoms): 87 to 1,707 s each on 4 vCPUs (AMD EPYC 9755).", "relaxations with a learned potential, and not DFT (37 atoms): 11 s on one shared H100.", "r²SCAN+rVV10 single point in our DFT code, 5 runs (108 to 109 atoms): 64 to 210 s each on 16 vCPUs (AMD EPYC, AMD EPYC 9755, Intel Xeon 6975P-C).", "r²SCAN+rVV10 relaxation in our DFT code, 16 runs (109 atoms): 308 to 896 s each on 16 vCPUs (AMD EPYC 9755, Intel Xeon 6975P-C).", "HSE06 single point in our DFT code (108 atoms): 17 s on one H200.", "HSE06 relaxation in our DFT code, 10 runs (109 atoms): 16 to 41 s each on one H100.", "HSE06 search for a lower electronic state in our DFT code, 5 runs (109 atoms): 49 to 71 s each on one H100.", "r²SCAN+rVV10 search for a lower electronic state in our DFT code, 4 runs (109 atoms): 415 to 790 s each on 16 vCPUs (AMD EPYC 9755).", "screened hybrid single point in our DFT code (108 atoms): 58 s on one H200.", "screened hybrid single point with a search for a lower electronic state in our DFT code, 3 runs (109 atoms): 72 to 161 s each on one H100.", "rev-vdW-DF2 single point in our DFT code (108 atoms): 41 s on 16 vCPUs (AMD EPYC).", "rev-vdW-DF2 relaxation with a search for a lower electronic state in our DFT code, 3 runs (109 atoms): 265 to 657 s each on 16 vCPUs (AMD EPYC 9755).", "r²SCAN+rVV10 spin–orbit single point in our DFT code (108 atoms): 20 s on one H200.", "r²SCAN+rVV10 spin–orbit single point with a search for a lower electronic state in our DFT code, 3 runs (109 atoms): 15 to 49 s each on one H100.", "r²SCAN+rVV10 search for a lower electronic state in our DFT code, in which at least one calculation stopped for want of memory (109 atoms): 477 s on 16 vCPUs (AMD EPYC 9755).", "r²SCAN+rVV10 search for a lower electronic state in our DFT code (109 atoms): 20 s on one H100."]}